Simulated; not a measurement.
{"formula": "TiPN3", "space_group": "Amm2", "property": "relaxed structure and formation energy", "method": {"name": "r²SCAN", "program": "dft", "known_error": "On compounds other than oxides and halides in our tests, it missed measured formation enthalpies by 0.06 eV per atom and volumes by 1.6% on average. Its competing phases and elements may have used any of our builds. Put on one zero, their energies agreed within 0.13 meV per atom in nine of ten, but about one magnetic run in fifty ended in another state."}, "notes": ["A learned potential took the relaxation's first steps, and DFT finished it. No distortion of lower symmetry was looked for, except any that an order of spins or orbitals brings, so the crystal may be unstable against one.", "The hull is built from a list of measured and predicted phases of these elements, in the same method. Most of those were relaxed by a learned potential and then loosely by DFT, which in a few left the potential's cell as it was.", "In our tests the cohesive energies of 22 transition metals missed by 0.4 eV per atom on average, and a compound carries its elements' errors in proportion.", "A label such as N1 counts that element's sites, in the structure's order.", "The formation energy is relative to ω-Ti (lower in r²SCAN than its usual form), black P (measured enthalpies usually start from red P or else from white P, which lies higher) and N₂ molecules.", "The relaxed crystal is itself among the listed phases, one from the Materials Project."], "values": {"formation_energy_eV_per_atom": -0.972, "energy_above_hull_meV_per_atom": 124, "cohesive_energy_eV_per_atom": 5.46, "band_gap_eV": 0.89, "gap_is_direct": true, "least_direct_gap_eV": 0.89, "density_g_per_cm3": 3.15, "volume_Å3_per_atom": 12.74, "magnetic_order": "none", "dimensions_of_bonding": 3, "is_polar": true, "nearest_neighbours_Å": {"P–N": 1.6, "Ti–N": 1.97}, "neighbours": {"Ti": "5 N (4 at 1.97 and 1 at 2.00 Å) [TiN₅ square pyramid]", "P": "4 N (2 at 1.60 and 2 at 1.70 Å)", "N1": "2 P at 1.70 Å (112° apart) and 1 Ti at 2.00 Å", "N2": "1 P at 1.60 Å and 2 Ti at 1.97 Å"}, "shortest_distances_of_other_pairs_Å": {"Ti–Ti": 2.82}, "lowest_mixture_of_other_formulas": [{"formula": "P3N5", "space_group": "C2/c", "share_of_atoms": 0.533, "formation_energy_eV_per_atom": -0.421, "structure_is_from": "the Materials Project"}, {"formula": "Ti8N9", "space_group": "P-1", "share_of_atoms": 0.425, "formation_energy_eV_per_atom": -1.872, "structure_is_from": "our own calculations"}, {"formula": "N2", "space_group": "Pa-3", "share_of_atoms": 0.042, "formation_energy_eV_per_atom": -0.016, "structure_is_from": "the Materials Project"}], "energy_above_that_mixture_meV_per_atom": 49}, "structure": {"cell": {"a": 2.825, "b": 5.312, "c": 8.491}, "sites": [["Ti", "2a", 0, 0, 0], ["P", "2b", 0.5, 0, 0.3471], ["N", "2a", 0, 0, 0.2353], ["N", "4e", 0.5, 0.2452, 0.9485]], "relaxed_in": "r²SCAN", "before_relaxation": {"source": "a calculated one from the Alexandria database", "space_group": "Amm2", "cell": {"a": 2.835, "b": 5.345, "c": 8.581}, "sites": [["Ti", "2a", 0, 0, 0], ["P", "2b", 0.5, 0, 0.3465], ["N", "2a", 0, 0, 0.2349], ["N", "4e", 0.5, 0.2455, 0.9478]]}}, "notes_on_the_results": {"notes": ["Through its 5 N, Ti shares edges with 2 Ti, and corners with 6 P. Through its 4 N, P shares corners with 6 Ti and 2 P (P–N–P 112°).", "The crystal lies 124 meV per atom above another structure of this formula, one from our own calculations in space group C2/c. That structure has a formation energy of −1.097 eV per atom and 10.5 Å³ per atom, and is listed with 20 atoms in its primitive cell. On its own mesh of k-points, that structure's gap is 1.6 eV in r²SCAN.", "No lower state came from starting with parallel or opposed spins.", "The band gap is direct, at Γ.", "At its size, the gap in r²SCAN is typically 20 to 40% too narrow, by our tests, and can be under half the real one."]}, "run_times": {"relaxation_and_ground_state": ["The learned potential PET-MAD, first guess at the structure, which DFT may not use (5 atoms): 14 s on 4 vCPUs (AMD EPYC).", "r²SCAN single point, 6 runs: from 5 s (5 atoms, 180 k-points, light settings) to 10 s (10 atoms, 128 k-points, spin-polarised, light settings) on 4 vCPUs (AMD EPYC), summing to 47 s.", "r²SCAN relaxation (5 atoms, 300 k-points, 7 steps): 11 s on 4 vCPUs (AMD EPYC).", "r²SCAN single point with band energies, 2 runs (5 atoms, 324 k-points): 7 s (bands at 11 k-points) and 14 s (bands at 296 k-points) on 4 vCPUs (AMD EPYC).", "Together these used 6.2 vCPU-minutes."]}}